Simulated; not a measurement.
{"formula": "La6As2Te3S", "space_group": "C2/m", "property": "orbital make-up of the electronic states", "method": {"name": "r²SCAN+rVV10, with Löwdin's projections of the states", "program": "our DFT code", "known_error": "In our tests on 61 crystals, our DFT code and VASP agreed within 0.05 eV on a centre and 1 point on a share nine times in ten, but another choice of orbitals often changes a share by 10 to 60% of itself, and typically moves a centre by 0.1 eV, or by 0.3 for an early metal's d and 0.7 for a metal's p."}, "notes": ["Our DFT code projects the states on free atoms' orbitals, made orthogonal by Löwdin's method, and our own script averages over energy, so counts and shares are approximate.", "A shell's centre is the mean energy of the middle 80% of its filled states, over all its element's atoms, and its marks are the means around their 10% and 90% points. Its count includes its share of the bonds, so a formally empty shell has one too.", "Energies are from the Fermi level, and states are counted down to −12 eV, or −17 for La 5d, As 4s, As 4p, Te 5s, Te 5p and S 3p. A shell may have gaps between its marks, so its centre is a mean and needn't be a level. Weight in a distant band can pull a mark far out, and the centre too.", "Densities of states are of both spins, and are converged to about 5%, except beside narrow peaks and in dips. Those at the Fermi level are averaged over about 0.1 eV, so beside a steep edge they take in its tail.", "The rest of the states lies in shells that aren't named, such as most elements' outer s, or in no orbital, as between the atoms. Most metals' empty p shells aren't projected on, so their neighbours' counts and shares take in part of that weight.", "The d shell of La is wide enough to take in part of the neighbours' states, so its weight in the filled states and at the Fermi level can be too high.", "The f shell of La is empty in the free atom, so its count is mixed in from other states, and its weight in the filled states and at the Fermi level depends much on the projection.", "These states are calculated without spin–orbit coupling, which would split Te 5p."], "values": {"filled_shells": {"La 5d": {"electrons_per_atom": 2.1, "centre_eV": null, "lower_mark_eV": null, "upper_mark_eV": -0.3}, "La 4f": {"electrons_per_atom": 0.2, "centre_eV": -2.26, "lower_mark_eV": -5.0, "upper_mark_eV": -0.2}, "As 4s": {"electrons_per_atom": 1.5, "centre_eV": -10.62, "lower_mark_eV": -10.7, "upper_mark_eV": -10.5}, "As 4p": {"electrons_per_atom": 3.7, "centre_eV": -2.67, "lower_mark_eV": -3.6, "upper_mark_eV": -2.3}, "Te 5s": {"electrons_per_atom": 1.6, "centre_eV": -11.96, "lower_mark_eV": -12.1, "upper_mark_eV": -11.7}, "Te 5p": {"electrons_per_atom": 4.4, "centre_eV": -3.66, "lower_mark_eV": -4.5, "upper_mark_eV": -2.6}, "S 3p": {"electrons_per_atom": 4.5, "centre_eV": -4.68, "lower_mark_eV": -5.1, "upper_mark_eV": -3.8}}, "states_at_the_fermi_level_per_eV_per_atom": 0.39, "mean_states_per_eV_per_atom_in_ranges_from_the_fermi_level": {"−1.5 to 0 eV": 0.22, "−0.3 to 0 eV": 0.39, "0 to 0.3 eV": 0.48, "0 to 1.5 eV": 1.05}, "shares_at_the_fermi_level_percent": {"La 5d": 75, "La 4f": 13, "Te 5p": 4, "As 4p": 2, "S 3p": 1, "the rest": 5}, "states_at_the_fermi_level_per_eV_per_atom_of_its_element": {"La 5d": 0.58, "La 4f": 0.1, "As 4s": 0.002, "As 4p": 0.05, "Te 5s": 0.002, "Te 5p": 0.061, "S 3p": 0.038}}, "structure": {"cell": {"a": 19.459, "b": 4.392, "c": 8.95, "beta": 105.01}, "sites": [["La", "4i", 0.1573, 0, 0.5957], ["La", "4i", 0.1723, 0, 0.068], ["La", "4i", 0.4947, 0, 0.2724], ["As", "4i", 0.3339, 0, 0.1678], ["Te", "2a", 0, 0, 0], ["Te", "4i", 0.3319, 0, 0.6659], ["S", "2c", 0, 0, 0.5]], "relaxed_in": "r²SCAN+rVV10", "starting_structure": "a calculated one from the Alexandria database"}, "ground_state": {"method": "r²SCAN+rVV10", "program": "our DFT code", "energy_above_hull_meV_per_atom": 6, "magnetic_order": "none"}, "notes_on_the_results": {"notes": ["Part of La 5d lies far down, among the s bands, which pull its lower mark down to −8.5 eV, and can pull its centre too, which comes out at −3.00 eV, so neither is given as a value.", "Within 1.5 eV of the Fermi level the density of states, per eV and atom and averaged over about 0.1 eV, is highest (4.42) at the upper end of that range. Unaveraged, it is under 0.002, as in a gap or a very light band, from about −1.78 to −1.33 eV."]}, "run_times": {"this_property": ["Our DFT code, r²SCAN+rVV10 single point with density of states (12 atoms, 256 k-points, 1,800-point k-mesh for the density of states): 1.8 min on 16 vCPUs (AMD EPYC)."]}}